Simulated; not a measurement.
{"formula": "Hf6VZn5", "space_group": "Cmmm", "property": "relaxed structure and formation energy", "method": {"name": "r²SCAN", "program": "dft", "known_error": "On magnetic metals in our tests, it missed measured formation enthalpies by 0.08 eV per atom and volumes by 2% on average. Its competing phases and elements may have used any of our builds. Put on one zero, their energies agreed within 0.13 meV per atom in nine of ten, but about one magnetic run in fifty ended in another state."}, "notes": ["A learned potential took the relaxation's first steps, and DFT finished it. No distortion of lower symmetry was looked for, except any that an order of spins or orbitals brings, so the crystal may be unstable against one.", "The values with spin–orbit coupling rest on a further run, with no atom moved and the spins started along c. All the others leave it out.", "The hull is built from a list of measured and predicted phases of these elements, in the same method. Most of those were relaxed by a learned potential and then loosely by DFT, which in a few left the potential's cell as it was.", "In our tests the cohesive energies of 22 transition metals missed by 0.4 eV per atom on average, and a compound carries its elements' errors in proportion.", "The states at the Fermi level are averaged over about 0.1 eV.", "A label such as Hf1 counts that element's sites, in the structure's order.", "The formation energy is relative to hcp Hf, bcc V and hcp Zn.", "Our list of phases has no other structure of this formula, so none was compared.", "r²SCAN can give a metal moments that are too large, or that the real one lacks, and can choose the wrong order."], "structure": {"cell": {"a": 4.662, "b": 14.012, "c": 6.559}, "sites": [["Hf", "4k", 0, 0, 0.25], ["Hf", "8n", 0, 0.3326, 0.2477], ["V", "2b", 0.5, 0, 0], ["Zn", "2c", 0.5, 0, 0.5], ["Zn", "4i", 0, 0.1617, 0], ["Zn", "4j", 0, 0.1674, 0.5]], "relaxed_in": "r²SCAN", "before_relaxation": {"source": "a calculated one from the Alexandria database", "space_group": "Cmmm", "cell": {"a": 4.693, "b": 14.061, "c": 6.579}, "sites": [["Hf", "4k", 0, 0, 0.2454], ["Hf", "8n", 0, 0.3346, 0.2465], ["V", "2b", 0.5, 0, 0], ["Zn", "2c", 0.5, 0, 0.5], ["Zn", "4i", 0, 0.1638, 0], ["Zn", "4j", 0, 0.1683, 0.5]]}}, "values": {"formation_energy_eV_per_atom": -0.199, "energy_above_hull_meV_per_atom": 15, "cohesive_energy_eV_per_atom": 4.38, "band_gap_eV": 0.0, "states_at_fermi_level_per_eV_per_atom": 0.48, "unenhanced_sommerfeld_coefficient_mJ_per_K2_per_mol_of_atoms": 1.14, "density_g_per_cm3": 11.23, "volume_Å3_per_atom": 17.85, "magnetic_order": "antiferromagnetic", "kind_of_order_is_decided_in_this_method": true, "net_moment_μB_per_formula_unit": 0.0, "formation_energy_with_spin_orbit_eV_per_atom": -0.201, "band_gap_with_spin_orbit_eV": 0.0, "states_at_fermi_level_with_spin_orbit_per_eV_per_atom": 0.49, "dimensions_of_bonding": 3, "is_polar": false, "nearest_neighbours_Å": {"Hf–Zn": 2.8, "Hf–V": 2.85}, "neighbours": {"Hf1": "6 Zn (2 at 2.80, 2 at 2.85 and 2 at 2.86 Å), 2 V at 2.85 Å and 6 Hf (2 at 3.28 and 4 at 3.31 Å)", "Hf2": "7 Zn at 2.84 to 2.89 Å, 1 V at 2.85 Å and 6 Hf (1 at 3.25, 2 at 3.29 and 3 at 3.31 Å)", "V": "8 Hf at 2.85 Å and 6 Zn (4 at 3.25 and 2 at 3.28 Å)", "Zn1": "8 Hf (4 at 2.85 and 4 at 2.87 Å), 2 V at 3.28 Å and 4 Zn at 3.31 Å", "Zn2": "8 Hf (2 at 2.80, 4 at 2.84 and 2 at 2.89 Å), 2 V at 3.25 Å and 2 Zn at 3.28 Å", "Zn3": "8 Hf (2 at 2.85 and 6 at 2.86 Å) and 6 Zn (4 at 3.28 and 2 at 3.31 Å)"}, "lowest_mixture_of_other_formulas": [{"formula": "Hf6Zn7", "space_group": "R-3m", "share_of_atoms": 0.542, "formation_energy_eV_per_atom": -0.256, "structure_is_from": "OQMD"}, {"formula": "Hf2Zn", "space_group": "I4/mmm", "share_of_atoms": 0.375, "formation_energy_eV_per_atom": -0.202, "structure_is_from": "the Materials Project"}, {"formula": "V", "share_of_atoms": 0.083}], "energy_above_that_mixture_meV_per_atom": 15}, "run_times": {"relaxation_and_ground_state": ["The learned potential PET-OMat, first guess at the structure, which DFT may not use (12 atoms): 13 s on 4 vCPUs (Intel Xeon).", "r²SCAN single point, 3 runs (12 atoms): from 14 s (192 k-points, light settings) to 31 s (48 k-points, spin-polarised) on 4 vCPUs (Intel Xeon), summing to 72 s.", "r²SCAN single point, 8 runs (spin-polarised): from 19 s (24 atoms, 96 k-points, light settings) to 60 s (48 atoms, 48 k-points, light settings) on 16 vCPUs (Intel Xeon), summing to 5.0 min.", "r²SCAN relaxation, 2 runs (spin-polarised): 26 s (12 atoms, 200 k-points, 5 steps) and 62 s (24 atoms, 96 k-points, 4 steps) on 16 vCPUs (Intel Xeon).", "r²SCAN single point with band energies (24 atoms, 216 k-points, bands at 131 k-points, spin-polarised): 1.7 min on 16 vCPUs (Intel Xeon).", "r²SCAN single point with density of states (24 atoms, 81 k-points, 648-point k-mesh for the density of states, spin-polarised): 91 s on 16 vCPUs (Intel Xeon).", "r²SCAN+SOC single point with density of states (24 atoms, 81 k-points, 648-point k-mesh for the density of states): 6.8 min on 16 vCPUs (Intel Xeon).", "Together these used 4.5 vCPU-hours."]}}